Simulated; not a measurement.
{"formula": "C10H10AgBF4N4S", "space_group": "P2_12_12", "property": "spin–orbit splittings at the band edges", "method": {"name": "r²SCAN with spin–orbit coupling", "program": "dft", "known_error": "In our tests on 11 semiconductors with no atom heavier than tellurium, r²SCAN's split-off energies were typically 5% under the measured ones (in Carrier and Wei, arXiv:cond-mat/0403409), while its gaps are usually too narrow, and its spin splittings have had only one test against measurement (Sakano et al., arXiv:1205.3005)."}, "notes": ["The bands, and so the gap, were made self-consistent with spin–orbit coupling, with no atom moved.", "Coordinates of k are in the reciprocal axes of the conventional cell.", "The remaining notes are on the crystal's structure and ground state.", "r²SCAN+rVV10 puts Cu's and Ag's filled d levels too high, so such a compound's gap is typically 0.6 to 1.1 eV too narrow, and can close."], "values": {"r²SCAN_gap_without_the_coupling_eV": 2.91, "r²SCAN_gap_with_the_coupling_eV": 2.88, "valence_top_at": "near k = (0.08, 0, 0)", "conduction_bottom_at": "zone-boundary point k = (0.5, 0.5, 0.5)", "valence_spin_splitting_meV": 14, "valence_spin_splitting_coefficient_α_eV_Å": 0.1, "conduction_spin_splitting_meV": 0}, "structure": {"cell": {"a": 7.498, "b": 8.488, "c": 10.007}, "sites": [["Ag", "2a", 0, 0, 0.0134], ["B", "2b", 0, 0.5, 0.2803], ["C", "4c", 0.0353, 0.2201, 0.744], ["C", "4c", 0.123, 0.3313, 0.6677], ["C", "4c", 0.1732, 0.0682, 0.3381], ["C", "4c", 0.1631, 0.319, 0.9322], ["C", "4c", 0.2323, 0.4387, 0.7337], ["N", "4c", 0.0546, 0.2139, 0.8773], ["N", "4c", 0.2473, 0.9306, 0.1331], ["H", "4c", 0.0555, 0.8642, 0.6994], ["H", "4c", 0.106, 0.3375, 0.5602], ["H", "4c", 0.1195, 0.1551, 0.2684], ["H", "4c", 0.179, 0.3151, 0.0398], ["H", "4c", 0.2349, 0.6277, 0.5938], ["S", "2a", 0, 0, 0.4503], ["F", "4c", 0.0393, 0.6304, 0.1993], ["F", "4c", 0.1481, 0.4654, 0.3614]], "relaxed_in": "r²SCAN+rVV10", "starting_structure": "a measured one from the Crystallography Open Database"}, "ground_state": {"method": "r²SCAN+rVV10", "program": "dft", "energy_above_hull_meV_per_atom": 227, "magnetic_order": "none"}, "notes_on_the_results": {"notes": ["Without the coupling, neither edge is a threefold level that lies clear of the other bands, so no split-off energy is given.", "Spins at the valence edge: the band's two branches lie 14 meV apart. The edge lies 0.070 Å⁻¹ from Γ, where time reversal makes them meet, and 2.5 meV higher than the band there. Near Γ they part by 2αk, with a linear coefficient α of 0.10 eV Å along [1 0 0] and 0.06 across it. The spins point towards the point or away from it, in a radial pattern, one way where k lies along [0 0 1] and the other way where it lies across that. Their component along any one axis makes up at most 89% of their squared length, with each direction of k weighted by its splitting squared. But the spin–orbit field that splits the branches keeps less to one axis than the spins do, since they follow it more fully along some axes than along others. The field's share, which is the largest α² over the sum of α² along α's three principal axes, is 61%, and counts as the overall share. Rashba's pattern makes up 0% of the spins' squared length, with the same weights.", "Spins at the conduction edge: the band's two branches lie within 1 meV of each other. At the zone-boundary point k = (0.5, 0.5, 0.5) the level is fourfold, or nearly, so no one linear coefficient describes it."]}, "run_times": {"this_property": ["r²SCAN single point, 2 runs (62 atoms): 15 s (3×3×3 k-mesh) and 29 s (72 k-points) on 16 vCPUs (AMD EPYC).", "r²SCAN single point with band energies, 2 runs (62 atoms, 3×3×3 k-mesh): 22 s (bands at 15 k-points) and 35 s (bands at 44 k-points) on 16 vCPUs (AMD EPYC).", "r²SCAN+SOC single point with band energies (62 atoms, 3×3×3 k-mesh, with a search for the band edges over many further k-points): 3.2 min on 16 vCPUs (AMD EPYC).", "Together these used 78 vCPU-minutes."]}}